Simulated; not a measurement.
{"formula": "AgScO2", "space_group": "R-3m", "property": "point defect", "of": {"defect": "Ag on Sc's site"}, "method": {"name": "r²SCAN supercell at one k-point, searched from several starting structures in PBEsol, relaxed in VASP, given its energies by single points in our DFT code, corrected for its size, and set against HSE06's band edges", "program": "VASP 6.6.1 for the supercells' structures, with our DFT code for their energies, our DFT code for the band edges and the permittivity, and pydefect 0.10.1 for the correction", "known_error": "This sort of defect wasn't checked systematically, but donors' levels deeper than 0.1 eV were 0.4 eV from measured ones on average, and anion vacancies' 0.6 eV; formation energies were 0.5 eV off for Schottky and Frenkel pairs, nearly all in halides, and a like calculation of neutral oxygen vacancies was 0.8 eV off. All those tests but the oxygen vacancies' had VASP's energies for the supercells, and not our DFT code's. The cells weren't relaxed again in our DFT code, which would usually change the energies only slightly. A capture's relaxation and emission peak are more sensitive to that."}, "notes": ["Charges from +2 to −4 were calculated, in a supercell of 64 atoms whose images lie 9.7 Å apart. There, at one mean-value k-point, away from Γ, VASP relaxed 28 defect structures with PBEsol, and then, with r²SCAN, the best at each charge that the defect held. A relaxation stops, often at its first step in the second functional, once it is predicted to gain under 4 meV more in the first or 8 meV in the second, and that gain is counted. One that runs out of steps may have up to 50 meV left. The size correction (after Kumagai and Oba) uses a static permittivity of 8.4 to 14.1 by axis.", "Each charge's spin was chosen at a k-point that splits degenerate levels, and in PBEsol unless another came close there, so a higher one may be the true one. Only the nearest neighbours are listed, so longer bonds may be left out. HSE06 often makes so wide a gap too narrow, by a few tenths of an eV or, in the widest, by over 2 eV, so levels may lie further from one edge or both than is given, and one just inside the true gap may be missed. The edges' error also passes into the formation energies of charged states, and of those with a shallow or localised carrier.", "The remaining notes are on the crystal's structure and ground state.", "r²SCAN puts Cu's and Ag's filled d levels too high, so such a compound's gap is typically 0.8 to 1.5 eV too narrow, and can close."], "caution": "Some of these results are doubtful; see the notes after them.", "values": {"host_band_gap_eV": 3.51, "stable_charges": null, "transition_levels": [{"charges": "+2/+1", "above_valence_band_eV": null, "below_conduction_band_eV": null}, {"charges": "+1/0", "above_valence_band_eV": null, "below_conduction_band_eV": null}, {"charges": "0/-1", "above_valence_band_eV": null, "below_conduction_band_eV": null}, {"charges": "-1/-2", "above_valence_band_eV": 1.91, "below_conduction_band_eV": 1.6}], "formation_energy_with_fermi_level_at_valence_band_top_eV": {"+2": null, "+1": null, "0": null, "-1": 2.77, "-2": 4.68}, "formation_energy_with_fermi_level_in_mid_gap_eV": 1.02, "growth_for_these_energies": {"chemical_potentials_from_elements_at_0_K_eV": {"Ag": 0.0, "Sc": -8.6}, "in_equilibrium_with": ["elemental Ag", "solid Sc₂O₃ from the Materials Project"]}, "unpaired_electrons": {"+2": 0, "+1": 1, "0": null, "-1": 1, "-2": 0}, "capture_of_a_carrier": {"charge_before": -2, "captures": "hole", "zero_phonon_line_eV": 1.91, "relaxation_energy_eV": null, "mean_phonon_energy_meV": null, "huang_rhys_factor": null, "classical_barrier_to_nonradiative_capture_eV": null, "emission_peak_if_radiative_eV": null, "emission_width_at_300_K_eV": null}}, "structure": {"cell": {"a": 3.204, "c": 18.604}, "sites": [["Ag", "3a", 0, 0, 0], ["Sc", "3b", 0, 0, 0.5], ["O", "6c", 0, 0, 0.1116]], "relaxed_in": "r²SCAN", "starting_structure": "a calculated one from the Materials Project"}, "ground_state": {"method": "r²SCAN", "program": "our DFT code", "energy_above_hull_meV_per_atom": 0, "magnetic_order": "none"}, "notes_on_the_results": {"notes": ["Aligned by the mean electrostatic potential, HSE06's valence-band top lies 0.61 eV below r²SCAN's, and its conduction-band bottom 0.39 eV above r²SCAN's, whose gap is 2.51 eV with the supercell's settings. Unless it is said below, a deep level stays put while those edges move, so its depth changes by that edge's shift.", "The formation energies and levels are from single points in our DFT code with r²SCAN, at the same k-point, on the structures that VASP relaxed: the perfect cell's and the defect's at charges of +2, +1, 0, −1, −2 and −4. The elements' energies are our DFT code's too, as the chemical potentials are. The structures, the spins, the orbitals that decide which states count and the relaxation that follows a capture are VASP's. So are r²SCAN's own gap and band edges above.", "At a charge of −2, it has 3 O at 2.24 Å, where Sc had 6 O at 2.11 Å (of which 3 O are now 2.84 to 2.86 Å away), and lies 0.9 Å off the site. At a charge of −1, with one unpaired electron and 41% of the atoms' spin on one Ag, it has 6 O at 2.22 to 2.47 Å, where Sc had 6 O at 2.11 Å. At a charge of 0, with two unpaired electrons and 33% of the atoms' spin on one Ag, it has 6 O at 2.22 Å, where Sc had 6 O at 2.11 Å. At a charge of +1, with one unpaired electron and 65% of the atoms' spin on one Ag and two O, it has 6 O at 2.09 to 2.27 Å, where Sc had 6 O at 2.11 Å. At a charge of +2, it has 6 O at 2.11 Å, where Sc had 6 O at 2.11 Å.", "By these energies the crystal can't form from O₂ at 1000 K and 1 bar (−1.10 eV for O), so the growth that needs the least of that gas is taken, whether or not it is the best.", "At a charge of −2 the defect can capture a hole from the valence-band top, which frees 1.91 eV. The energy that the atoms then give to phonons is uncertain, since before they move the captured carrier may lie partly in a band, so it isn't given, and nor is what follows from it. Any error in HSE06's gap passes into these energies. Transitions within Ag's own d or f shells weren't calculated.", "Where Ag has a partly filled d or f shell, its levels are less sure, since r²SCAN misplaces such a shell. The spin isn't settled, since with no unpaired electrons the charge of 0 lies only about 0.12 eV higher than with two.", "This method gives each carrier all of its band edge's move from r²SCAN to HSE06, or none of it, though a carrier may really take a part. Carriers that several atoms near the defect share are given none, which may leave the calculated state too low at a charge of +2, +1, 0 and −1. Carriers in a wide orbital are given all of it, which raises the calculated state by 0.8 eV at a charge of −4, and may be too much. So the energy at a charge of +2, +1, 0 or −4 turns on that, and isn't settled. That leaves the list of stable charges and the levels (+2/+1), (+1/0) and (0/−1) unsettled.", "These numbers aren't settled, and are only for information. The charges that came out stable are +2, +1, 0, −1 and −2. With the Fermi level at the valence-band top, the formation energy came out at 0.53 eV at a charge of +2, 0.85 eV at +1, 1.46 eV at 0 and 12.77 eV at −4. Counted from the valence-band top, the runs put the level (+2/+1) at 0.32 eV, the level (+1/0) at 0.61 eV and the level (0/−1) at 1.32 eV.", "With the Fermi level less than 1.17 eV below the conduction-band bottom its energy is below zero, so it would form until it had pushed the Fermi level back."]}, "run_times": {"this_property": ["Our DFT code, r²SCAN single point, 8 runs: from 5 s (4 atoms, 196 k-points) to 93 s (64 atoms, 1 k-point, spin-polarised) on 4 vCPUs, summing to 6.8 min.", "Our DFT code, HSE06 single point with band energies, 2 runs (4 atoms, 196 k-points): 13 s (bands at 1 k-point) and 21 s (bands at 2 k-points) on 16 vCPUs (AMD EPYC).", "Our DFT code, r²SCAN single point with band energies (4 atoms, 432 k-points, bands at 4 k-points): 6 s on 4 vCPUs (AMD EPYC).", "Our DFT code, r²SCAN DFPT Γ-point phonons, permittivity and Born charges with their ground state (4 atoms, 196 k-points, further k-points of its own for the field's response): 20 s on 4 vCPUs (AMD EPYC).", "pydefect, finite-size charge corrections, 29 runs: 2 to 5 s each on 4 vCPUs, summing to 94 s.", "Its runs, timed or not, include those on the perfect crystal, and any on an element, but not those behind its hull of competing phases."]}}